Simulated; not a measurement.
{"formula": "K2FeF5", "space_group": "Pnma", "property": "effective masses", "method": {"name": "r²SCAN+U without spin–orbit coupling or phonons, as the bare bands' conductivity masses, averaged over each edge's carriers at 300 K", "program": "The DFT code and BoltzTraP2 26.3.1"}, "notes": ["A carrier's mass is the harmonic mean over directions.", "The distance to the next band is the least at one k-point, among the states within 0.1 eV of the edge.", "The moments are held in their order, which a real crystal may have lost at 300 K. Another order, even of nearly the same energy, can halve or double a heavy mass.", "Values are capped at 50 mₑ. A heavier mass is only rough, and the interpolation's noise can make it far too light.", "These masses can depend strongly on the U, and with the same U two codes differed by a quarter in one of our tests. Real carriers in such a crystal may hop as small polarons, which are left out.", "Coordinates of k are in the reciprocal axes of the conventional cell.", "The remaining notes are on the crystal's structure and ground state.", "In our tests on five chlorides and bromides, the gap in r²SCAN with a U was up to 1.5 eV too narrow. We have tested no fluoride, whose gap may be several eV too narrow.", "r²SCAN+U can choose the wrong magnetic order, or give one to a crystal that really has none."], "caution": "Some of these results are doubtful; see the notes after them.", "structure": {"cell": {"a": 7.326, "b": 5.662, "c": 11.519}, "sites": [["K", "4c", 0.0171, 0.25, 0.223], ["K", "4c", 0.3417, 0.25, 0.9152], ["Fe", "4c", 0.3279, 0.25, 0.5632], ["F", "4a", 0, 0, 0], ["F", "4c", 0.2197, 0.25, 0.4098], ["F", "4c", 0.4761, 0.25, 0.6981], ["F", "8d", 0.1743, 0.0031, 0.6151]], "relaxed_in": "r²SCAN+U (U = 2.5 eV on Fe)", "starting_structure": "a measured one from the Crystallography Open Database"}, "values": {"electron_mass_mₑ": "over 50", "electron_masses_by_direction_mₑ": {"along b": 17, "along c": "over 50", "along a": "over 50"}, "electron_density_of_states_mass_mₑ": 28, "effective_density_of_conduction_states_at_300_K_per_cm3": 3.7e+21, "conduction_bottom_at": "zone-boundary point k = (0.5, 0, 0)", "distance_to_the_next_conduction_band_of_its_spin_eV": 0.0, "hole_mass_mₑ": 41, "hole_masses_by_direction_mₑ": {"along b": 15, "along c": "over 50", "along a": "over 50"}, "hole_density_of_states_mass_mₑ": 27, "effective_density_of_valence_states_at_300_K_per_cm3": 3.6e+21, "valence_top_at": "zone-boundary point k = (0, 0.5, 0.5)", "distance_to_the_next_valence_band_of_its_spin_eV": 0.0}, "ground_state": {"method": "r²SCAN+U", "program": "dft", "energy_above_hull_meV_per_atom": 0, "magnetic_order": "antiferromagnetic"}, "notes_on_the_results": {"notes": ["Electrons, whose edge lies at the zone-boundary point k = (0.5, 0, 0): 17.4 mₑ along b, over 13000 along c and over 13000 along a, with a harmonic mean of 52. Their density-of-states mass, with all bands and valleys, is 27.7 mₑ. Two bands of one spin meet at the edge, to within 5 meV.", "Holes, whose edge lies at the zone-boundary point k = (0, 0.5, 0.5): 15.4 mₑ along b, 140 along c and 1000 along a, with a harmonic mean of 41.2. Their density-of-states mass, with all bands and valleys, is 27.3 mₑ. Two bands of one spin meet at the edge, to within 5 meV."], "on_the_method": {"known_error": "We have no test on magnets or on bands as narrow as its electrons' and holes', whose masses depend strongly on the functional and the U, and whose real carriers often hop as small polarons."}}, "run_times": {"this_property": ["r²SCAN+U single point with band energies, 4 runs (32 atoms, 80 k-points, spin-polarised): from 47 s (bands at 28 k-points) to 5.1 min (bands at 320 k-points) on 16 vCPUs (AMD EPYC), summing to 13 min.", "BoltzTraP2, band interpolation and Boltzmann transport (32 atoms, 20 bands, 82 irreducible k-points): 6 s on 4 vCPUs (Intel Xeon).", "Together these used 3.4 vCPU-hours."]}}